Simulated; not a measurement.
{"formula": "FeIn2O4", "space_group": "I4_1/amd", "property": "relaxed structure and formation energy", "method": {"name": "r²SCAN+U (U = 2.5 eV on Fe)", "program": "dft", "known_error": "On oxides and halides with a U in our tests, it missed measured formation enthalpies by 0.03 eV per atom and volumes by 1% on average. Its competing phases and elements may have used one too. Put on one zero, their energies agreed within 0.13 meV per atom in nine of ten, but about one magnetic run in fifty ended in another state."}, "notes": ["A learned potential took the relaxation's first steps, and DFT finished it. No distortion of lower symmetry was looked for, except any that an order of spins or orbitals brings, so the crystal may be unstable against one.", "The hull is built from a list of measured and predicted phases of these elements, in the same method. Most of those were relaxed by a learned potential and then loosely by DFT, which in a few left the potential's cell as it was.", "The energies of the metals with a U, and of O₂, F₂ and Cl₂, each have a shift that is fitted to measured formation enthalpies.", "The formation energy is relative to Fe's fitted energy, tetragonal In and O₂'s fitted energy.", "In our tests on oxides, the gap in r²SCAN with a U missed measured ones by 0.5 eV on average, and was about as often too wide as too narrow.", "r²SCAN+U can choose the wrong magnetic order, or give one to a crystal that really has none."], "caution": "Some of these results are doubtful; see the notes after them.", "structure": {"origin_choice": 2, "cell": {"a": 6.308, "c": 9.142}, "sites": [["Fe", "4a", 0, 0.75, 0.125], ["In", "8d", 0, 0, 0.5], ["O", "16h", 0, 0.0119, 0.261]], "relaxed_in": "r²SCAN+U (U = 2.5 eV on Fe)", "before_relaxation": {"source": "a calculated one from the Open Quantum Materials Database", "space_group": "I4_1/amd", "origin_choice": 2, "cell": {"a": 6.337, "c": 9.148}, "sites": [["Fe", "4a", 0, 0.75, 0.125], ["In", "8d", 0, 0, 0.5], ["O", "16h", 0, 0.0107, 0.2597]]}}, "values": {"formation_energy_eV_per_atom": -1.761, "energy_above_hull_meV_per_atom": 36, "band_gap_eV": 0.41, "gap_is_direct": false, "least_direct_gap_eV": 0.56, "density_g_per_cm3": 6.38, "volume_Å3_per_atom": 12.99, "magnetic_order": "antiferromagnetic", "kind_of_order_is_decided_in_this_method": true, "net_moment_μB_per_formula_unit": 0.0, "dimensions_of_bonding": 3, "is_polar": false, "nearest_neighbours_Å": {"Fe–O": 2.07, "In–O": 2.18}, "neighbours": {"Fe": "4 O at 2.07 Å [FeO₄ tetrahedron]", "In": "6 O (4 at 2.18 and 2 at 2.19 Å) [InO₆ octahedron, angles 86 to 94°]", "O": "1 Fe at 2.07 Å and 3 In (2 at 2.18 and 1 at 2.19 Å)"}, "shortest_distances_of_other_pairs_Å": {"In–In": 3.15, "Fe–In": 3.71, "Fe–Fe": 3.89}, "lowest_mixture_of_other_formulas": [{"formula": "In2O3", "space_group": "Ia-3", "share_of_atoms": 0.714, "formation_energy_eV_per_atom": -1.94, "structure_is_from": "the Materials Project"}, {"formula": "Fe3O4", "space_group": "Imma", "share_of_atoms": 0.25, "formation_energy_eV_per_atom": -1.65, "structure_is_from": "the Materials Project"}, {"formula": "Fe", "share_of_atoms": 0.036}], "energy_above_that_mixture_meV_per_atom": 36}, "notes_on_the_results": {"notes": ["Through its 4 O, Fe shares corners with 12 In. Through its 6 O, In shares edges with 6 In, and corners with 6 Fe.", "Another structure of this formula, one built by analogy with a form of FeGa₂O₄, in space group Imma, lies 7 meV per atom above the crystal.", "The lowest calculated mixture of competing phases rests on the fitted energy of Fe, with which that metal's compounds are usually off by 0.1 eV for each of its atoms, and seldom by over 0.3. Alloys and other metal-rich compounds of Fe are left out in r²SCAN+U, and one of them might lower the mixture.", "Occupations of the d shells' natural orbitals, out of 1 for each spin, with U = 2.5 eV on Fe: Fe, majority 1.00 × 2, 0.99 × 3 and minority 0.99, 0.08 × 2, 0.05, 0.04.", "The electrons with a U may settle in several states, and this is the lowest that a search found in this cell.", "The band gap is indirect, from the zone-boundary point k = (0, 0, 1) to Γ. The least direct gap lies at Γ. Here k is in the reciprocal axes of the conventional cell."]}, "run_times": {"relaxation_and_ground_state": ["The learned potential PET-OMat, first guess at the structure, which DFT may not use (14 atoms): 9 s on 4 vCPUs (Intel Xeon).", "r²SCAN+U single point, 9 runs (14 atoms, spin-polarised): from 8 s (3×3×3 k-mesh, light settings) to 19 s (75 k-points) on 4 vCPUs (AMD EPYC), summing to 2.0 min.", "r²SCAN+U single point, 4 runs (28 atoms, 64 k-points, spin-polarised, light settings): 12 to 19 s each on 16 vCPUs (AMD EPYC), summing to 60 s.", "r²SCAN+U search for the lowest filling of the orbitals, 2 runs (14 atoms, 16 k-points, spin-polarised, light settings): 6 to 23 s each on 4 vCPUs (AMD EPYC).", "r²SCAN+U relaxation, 3 runs (14 atoms, spin-polarised): from 12 s (5×5×5 k-mesh, 6 steps) to 22 s (200 k-points, 4 steps) on 16 vCPUs (AMD EPYC), summing to 46 s.", "r²SCAN+U single point (14 atoms, 5×5×5 k-mesh, light settings): 9 s on 4 vCPUs (AMD EPYC).", "r²SCAN+U single point with band energies (14 atoms, 200 k-points, bands at 70 k-points, spin-polarised): 15 s on 16 vCPUs (AMD EPYC).", "r²SCAN+U single point with band energies (14 atoms, 200 k-points, bands at 6 k-points, spin-polarised): 24 s on 4 vCPUs (AMD EPYC).", "Together these used 45 vCPU-minutes."]}}